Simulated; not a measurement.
{"formula": "Hf2Se3S", "space_group": "P-3m1", "property": "Seebeck coefficient against doping and temperature", "of": {"carriers": "electrons"}, "method": {"name": "Boltzmann equation at a constant relaxation time, on HSE06's bands with spin–orbit coupling, as our own script fitted them to its levels and r²SCAN's", "program": "The DFT code and BoltzTraP2 26.3.1", "known_error": "In our tests on 16 doped crystals with gaps under 1 eV in r²SCAN, it missed 66 measured coefficients by 20 μV/K in the median, and nine in ten by under 70."}, "notes": ["BoltzTraP2 interpolated the bands from 161 k-points that symmetry leaves distinct, and misses further points near the edges by about 1 meV.", "Each mass is that of one parabolic band with as many electrons and the same conductivity or Seebeck coefficient. Those are of the electrons alone, and count the undoped crystal's own among them.", "The values without an axis are for grains of all orientations side by side.", "While one sign of carrier conducts, the coefficient depends on how the relaxation time changes with energy, and not on its length. The second set of values has scattering in proportion to the density of states, which in doped crystals missed measurements by more, nearly always falling short, and sometimes had the wrong sign.", "Doping only moves the Fermi level in the static crystal's bands, which is crude at 10²¹ per cm³. Phonon drag and polarons are left out, and whether the crystal can be so doped or so heated isn't calculated.", "The remaining notes are on the crystal's structure and ground state.", "With spin–orbit coupling a gap in r²SCAN+rVV10 is usually too narrow, so it needn't be nearer the real one than the gap without."], "caution": "Some of these results are doubtful; see the notes after them.", "values": {"net_doping_per_cm3": [1e+18, 1e+19, 1e+20, 1e+21], "seebeck_coefficient_microvolt_per_K": {"300 K": [-510, -316, -149, -61], "600 K": [-634, -437, -251, -115], "900 K": [-646, -511, -319, -155]}, "seebeck_coefficient_with_scattering_by_density_of_states_microvolt_per_K": {"300 K": [-430, -239, -85, -26], "600 K": [-541, -344, -163, -63], "900 K": [-507, -416, -229, -101]}, "seebeck_coefficient_by_axis_microvolt_per_K": {"a": {"300 K": [-513, -319, -152, -64], "600 K": [-640, -443, -257, -118], "900 K": [-660, -517, -325, -158]}, "c": {"300 K": [-489, -295, -123, -21], "600 K": [-583, -386, -196, -51], "900 K": [-482, -439, -247, -82]}}, "conductivity_over_relaxation_time_1e18_per_ohm_m_s": {"300 K": [0.045, 0.44, 4.2, 35], "600 K": [0.04, 0.4, 3.9, 35], "900 K": [0.04, 0.38, 3.7, 35]}, "conductivity_over_relaxation_time_by_axis_1e18_per_ohm_m_s": {"a": {"300 K": [0.058, 0.58, 5.6, 50], "600 K": [0.055, 0.55, 5.4, 50], "900 K": [0.056, 0.53, 5.2, 51]}, "c": {"300 K": [0.017, 0.17, 1.5, 5.7], "600 K": [0.012, 0.12, 1.1, 5.1], "900 K": [0.0095, 0.083, 0.77, 4.5]}}, "undoped_seebeck_coefficient_microvolt_per_K": {"600 K": 173, "900 K": 88}, "undoped_seebeck_coefficient_with_scattering_by_density_of_states_microvolt_per_K": {"600 K": 451, "900 K": 304}, "undoped_seebeck_coefficient_by_axis_microvolt_per_K": {"a": {"600 K": 121, "900 K": 22}, "c": {"600 K": 487, "900 K": 473}}, "undoped_conductivity_over_relaxation_time_1e18_per_ohm_m_s": {"600 K": 0.00025, "900 K": 0.016}, "undoped_conductivity_over_relaxation_time_by_axis_1e18_per_ohm_m_s": {"a": {"600 K": 0.00032, "900 K": 0.02}, "c": {"600 K": 0.00011, "900 K": 0.0069}}, "undoped_carriers_of_each_sign_per_cm3": {"600 K": 2600000000000000.0, "900 K": 1.7e+17}, "fermi_level_above_the_conduction_band_bottom_eV": {"300 K": [-0.08, -0.02, 0.06, 0.23], "600 K": [-0.23, -0.11, 0.02, 0.22], "900 K": [-0.41, -0.23, -0.05, 0.19]}, "conductivity_mass_in_electron_masses": {"300 K": [0.63, 0.64, 0.67, 0.8], "600 K": [0.7, 0.7, 0.72, 0.8], "900 K": [0.74, 0.75, 0.75, 0.8]}, "seebeck_mass_in_electron_masses": {"300 K": [1.1, 1.2, 1.3, 2.1], "600 K": [1.5, 1.5, 1.6, 2.1], "900 K": [1.8, 1.8, 1.8, 2.1]}, "highest_power_factor_over_relaxation_time_1e10_W_per_m_K2_s": {"300 K": 13, "600 K": 47, "900 K": 85}, "doping_at_that_power_factor_per_cm3": {"300 K": 1e+21, "600 K": 1e+21, "900 K": 1e+21}, "seebeck_coefficient_at_that_power_factor_microvolt_per_K": {"300 K": -61, "600 K": -115, "900 K": -155}, "with_a_coefficient_of_at_least_100_microvolt_per_K": {"highest_power_factor_over_relaxation_time_1e10_W_per_m_K2_s": {"300 K": 11}, "doping_at_that_power_factor_per_cm3": {"300 K": 3e+20}, "seebeck_coefficient_at_that_power_factor_microvolt_per_K": {"300 K": -102}}, "gap_of_these_bands_eV": 1.05}, "structure": {"cell": {"a": 7.438, "c": 6.157}, "sites": [["Hf", "1a", 0, 0, 0], ["Hf", "3e", 0.5, 0, 0], ["Se", "6i", 0.1664, 0.8336, 0.2564], ["S", "2d", "1/3", "2/3", 0.7757]], "relaxed_in": "r²SCAN+rVV10", "starting_structure": "a calculated one from the Alexandria database"}, "ground_state": {"method": "r²SCAN+rVV10", "program": "dft", "energy_above_hull_meV_per_atom": 3, "magnetic_order": "none"}, "notes_on_the_results": {"notes": ["The bands are r²SCAN's, corrected by a fit to HSE06's own levels at 36 k-points. Near the edges the fit misses a point that is left out of it by about 2 meV, on average.", "The bands have a gap of 1.05 eV, against a gap of 0.70 eV in r²SCAN with spin–orbit coupling.", "Within 0.3 eV of their bottom, the conduction bands have minima at A (one valley, shared by 2 bands) and at A (one valley, 0.22 eV higher). Valleys with a barrier of under 15 meV between them count as one.", "The undoped crystal's own electrons and holes change the coefficient by 10 μV/K or more up to 10¹⁸ per cm³ at 900 K, and the second set's often at heavier doping and lower temperature too. Those values hang on the gap, and on giving electrons and holes the same relaxation time.", "The undoped values hang on the gap, and the coefficient above all on the assumption that electrons and holes have the same relaxation time. At 600 K they hold only for a perfect crystal, since a real one's defects can outnumber so few carriers. At 300 K the gap is too wide for the sums to give them.", "The highest power factor is sought among the dopings of 10¹⁷ to 10²¹ per cm³ that give the coefficient the carriers' own sign, and leave the Fermi level within 0.5 eV of the gap. At 300, 600 and 900 K it is still rising at one of those limits. At 300 K its coefficient is under 100 μV/K in size, so the carriers' own conduction of heat would leave a poor thermoelectric.", "The remaining notes are on the crystal's structure and ground state.", "At its size, the gap in r²SCAN+rVV10 is typically 20 to 40% too narrow, by our tests, and can be under half the real one."]}, "run_times": {"this_property": ["r²SCAN single point, 2 runs (12 atoms): 13 s (36 k-points) and 15 s (150 k-points) on 4 vCPUs (AMD EPYC).", "r²SCAN single point with band energies (12 atoms, 5×5×5 k-mesh, bands at 87 k-points): 13 s on 16 vCPUs (AMD EPYC).", "r²SCAN single point with band energies, 2 runs (12 atoms, 5×5×5 k-mesh): 17 s (bands at 18 k-points) and 22 s (bands at 17 k-points) on 4 vCPUs (AMD EPYC).", "r²SCAN+SOC single point with band energies, 6 runs (12 atoms, 80 k-points): from 12 s (bands at 6 k-points) to 91 s (bands at 66 k-points) on 16 vCPUs (Intel Xeon), summing to 3.9 min.", "Gaussian-process model of a hybrid's correction to the bands, 3 runs: 1 s each on 4 vCPUs (AMD EPYC), summing to 3 s.", "HSE06+SOC single point with band energies, 5 runs (12 atoms, 18 k-points, bands at 6 k-points, light settings): 93 s to 2.1 min each on 32 vCPUs (Intel Xeon), summing to 9.3 min.", "BoltzTraP2, band interpolation and Boltzmann transport (12 atoms, 8 bands, 161 irreducible k-points): 3 s on 4 vCPUs (AMD EPYC).", "BoltzTraP2, band interpolation and search for valleys (12 atoms, 8 bands, 161 irreducible k-points): 2 s on 4 vCPUs (AMD EPYC).", "Together these used 6.2 vCPU-hours."]}}